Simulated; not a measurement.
{"formula": "WPt6Ga", "space_group": "P4/mmm", "property": "orbital make-up of the electronic states", "method": {"name": "r²SCAN, with Löwdin's projections of the states", "program": "our DFT code", "known_error": "In our tests on 61 crystals, our DFT code and VASP agreed within 0.05 eV on a centre and 1 point on a share nine times in ten, but another choice of orbitals often changes a share by 10 to 60% of itself, and typically moves a centre by 0.1 eV, or by 0.3 for an early metal's d and 0.7 for a metal's p."}, "notes": ["Our DFT code projects the states on free atoms' orbitals, made orthogonal by Löwdin's method, and our own script averages over energy, so counts and shares are approximate.", "A shell's centre is the mean energy of the middle 80% of its filled states, over all its element's atoms, and its marks are the means around their 10% and 90% points. Its count includes its share of the bonds, so a formally empty shell has one too.", "Energies are from the Fermi level, and states are counted down to −12 eV, or −17 for W 5d, Ga 4s and Ga 4p. A shell may have gaps between its marks, so its centre is a mean and needn't be a level. Weight in a distant band can pull a mark far out, and the centre too.", "Densities of states are of both spins, and are converged to about 5%, except beside narrow peaks and in dips. Those at the Fermi level are averaged over about 0.1 eV, so beside a steep edge they take in its tail.", "The rest of the states lies in shells that aren't named, such as most elements' outer s, or in no orbital, as between the atoms. Most metals' empty p shells aren't projected on, so their neighbours' counts and shares take in part of that weight.", "These states are calculated without spin–orbit coupling, which would split Pt 5d and W 5d."], "caution": "The crystal's structure or ground state is in some doubt; see the notes after the results.", "values": {"filled_shells": {"W 5d": {"electrons_per_atom": 4.7, "centre_eV": -4.22, "lower_mark_eV": -7.2, "upper_mark_eV": -0.7}, "Pt 5d": {"electrons_per_atom": 8.9, "centre_eV": -4.12, "lower_mark_eV": -6.8, "upper_mark_eV": -1.5}, "Ga 4s": {"electrons_per_atom": 1.3, "centre_eV": -7.53, "lower_mark_eV": -10.2, "upper_mark_eV": -2.0}, "Ga 4p": {"electrons_per_atom": 2.2, "centre_eV": -5.2, "lower_mark_eV": -8.3, "upper_mark_eV": -1.8}}, "states_at_the_fermi_level_per_eV_per_atom": 0.58, "mean_states_per_eV_per_atom_in_ranges_from_the_fermi_level": {"−1.5 to 0 eV": 0.52, "−0.3 to 0 eV": 0.48, "0 to 0.3 eV": 0.71, "0 to 1.5 eV": 0.76}, "shares_at_the_fermi_level_percent": {"Pt 5d": 52, "W 5d": 36, "Ga 4p": 7, "Ga 4s": 1, "the rest": 4}, "states_at_the_fermi_level_per_eV_per_atom_of_its_element": {"W 5d": 1.67, "Pt 5d": 0.4, "Ga 4s": 0.025, "Ga 4p": 0.32}}, "structure": {"cell": {"a": 3.924, "c": 7.885}, "sites": [["W", "1a", 0, 0, 0], ["Pt", "1c", 0.5, 0.5, 0], ["Pt", "1d", 0.5, 0.5, 0.5], ["Pt", "4i", 0, 0.5, 0.2442], ["Ga", "1b", 0, 0, 0.5]], "relaxed_in": "r²SCAN", "starting_structure": "a calculated one from the Alexandria database"}, "ground_state": {"method": "r²SCAN", "program": "our DFT code", "energy_above_hull_meV_per_atom": 60, "magnetic_order": "antiferromagnetic"}, "notes_on_the_results": {"notes": ["Within 1.5 eV of the Fermi level the density of states, per eV and atom and averaged over about 0.1 eV, is highest (1.15) at +0.95 eV. It stays above half of that from +0.03 to +1.23 eV. Within 1.5 eV of the Fermi level it is lowest (0.32) at +1.45 eV.", "The remaining notes are on the crystal's structure and ground state.", "Only some starts reach its moments, and DFT often gives such a metal moments that the real one lacks, so this one's may not be real.", "The ground state leaves out spin–orbit coupling, which is strong on W, and can change or remove the moments, and with them the order and any gap."]}, "run_times": {"this_property": ["Our DFT code, r²SCAN single point with density of states, 2 runs (16 atoms, 1,445-point k-mesh for the density of states, spin-polarised): 49 s (243 k-points) and 73 s (784 k-points) on 16 vCPUs (AMD EPYC)."]}}